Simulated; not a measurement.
{"formula": "HfTiZn2In", "space_group": "Amm2", "property": "orbital make-up of the electronic states", "method": {"name": "r²SCAN, with Löwdin's projections of the states", "program": "our DFT code", "known_error": "In our tests on 61 crystals, our DFT code and VASP agreed within 0.05 eV on a centre and 1 point on a share nine times in ten, but another choice of orbitals often changes a share by 10 to 60% of itself, and typically moves a centre by 0.1 eV, or by 0.3 for an early metal's d and 0.7 for a metal's p."}, "notes": ["Our DFT code projects the states on free atoms' orbitals, made orthogonal by Löwdin's method, and our own script averages over energy, so counts and shares are approximate.", "A shell's centre is the mean energy of the middle 80% of its filled states, over all its element's atoms, and its marks are the means around their 10% and 90% points. Its count includes its share of the bonds, so a formally empty shell has one too.", "In our tests against measurement (in arXiv:1505.05245 and arXiv:2007.11150), r²SCAN put the d states of Zn and Cd 1.6 to 3.2 eV too high.", "Energies are from the Fermi level, and states are counted down to −17 eV. A shell may have gaps between its marks, so its centre is a mean and needn't be a level. Weight in a distant band can pull a mark far out, and the centre too.", "Densities of states are of both spins, and are converged to about 5%, except beside narrow peaks and in dips. Those at the Fermi level are averaged over about 0.1 eV, so beside a steep edge they take in its tail.", "The rest of the states lies in shells that aren't named, such as most elements' outer s, or in no orbital, as between the atoms. Most metals' empty p shells aren't projected on, so their neighbours' counts and shares take in part of that weight.", "These states are calculated without spin–orbit coupling, which would split Hf 5d and In 5p."], "structure": {"cell": {"a": 3.079, "b": 4.237, "c": 13.39}, "sites": [["Hf", "2a", 0, 0, 0], ["Ti", "2a", 0, 0, 0.2414], ["Zn", "2b", 0.5, 0, 0.4143], ["Zn", "2b", 0.5, 0, 0.8206], ["In", "2b", 0.5, 0, 0.6233]], "relaxed_in": "r²SCAN", "starting_structure": "a calculated one from the Open Quantum Materials Database"}, "values": {"filled_shells": {"Hf 5d": {"electrons_per_atom": 3.5, "centre_eV": -1.92, "lower_mark_eV": -5.8, "upper_mark_eV": -0.3}, "Ti 3d": {"electrons_per_atom": 3.1, "centre_eV": -1.15, "lower_mark_eV": -4.2, "upper_mark_eV": -0.2}, "Zn 3d": {"electrons_per_atom": 9.9, "centre_eV": -7.35, "lower_mark_eV": -7.8, "upper_mark_eV": -6.9}, "In 5s": {"electrons_per_atom": 1.2, "centre_eV": -6.29, "lower_mark_eV": -8.7, "upper_mark_eV": -2.7}, "In 5p": {"electrons_per_atom": 2.7, "centre_eV": -2.93, "lower_mark_eV": -6.8, "upper_mark_eV": -0.8}}, "states_at_the_fermi_level_per_eV_per_atom": 0.47, "mean_states_per_eV_per_atom_in_ranges_from_the_fermi_level": {"−1.5 to 0 eV": 0.73, "−0.3 to 0 eV": 0.71, "0 to 0.3 eV": 0.32, "0 to 1.5 eV": 0.57}, "shares_at_the_fermi_level_percent": {"Ti 3d": 48, "Hf 5d": 32, "In 5p": 6, "Zn 3d": 1, "the rest": 12}, "states_at_the_fermi_level_per_eV_per_atom_of_its_element": {"Hf 5d": 0.75, "Ti 3d": 1.13, "Zn 3d": 0.016, "In 5s": 0.01, "In 5p": 0.15}}, "ground_state": {"method": "r²SCAN", "program": "our DFT code", "energy_above_hull_meV_per_atom": 33, "magnetic_order": "none"}, "notes_on_the_results": {"notes": ["Within 1.5 eV of the Fermi level the density of states, per eV and atom and averaged over about 0.1 eV, is highest (1.14) at the upper end of that range. Within 1.5 eV of the Fermi level it is lowest (0.26) at +0.25 eV."]}, "run_times": {"this_property": ["Our DFT code, r²SCAN single point with density of states (5 atoms, 972 k-points, 5,376-point k-mesh for the density of states): 43 s on 16 vCPUs (Intel Xeon)."]}}